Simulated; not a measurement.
{"formula": "La2Mg16Sn", "space_group": "R3m", "property": "plasma frequency and Fermi velocity", "method": {"name": "r²SCAN", "program": "The DFT code and BoltzTraP2 26.3.1", "known_error": "In our tests on 28 metals, its plasma frequencies missed the measured ones by 13% in the median and were mostly too high, most of all in the magnets Fe and FeSn, at 1.7 and 2.6 times the measured."}, "notes": ["BoltzTraP2 interpolated the bands from 2891 irreducible k-points. The sums over the Fermi surface are at 300 K, without spin–orbit coupling. The plasma frequency is Drude's, unscreened. All electrons are taken to have one mean free path λ, which isn't calculated. Correlations that make electrons heavier are left out."], "structure": {"cell": {"a": 10.329, "c": 15.183}, "sites": [["La", "3a", 0, 0, 0], ["La", "3a", 0, 0, 0.3443], ["Mg", "3a", 0, 0, 0.5811], ["Mg", "9b", 0.1646, 0.8354, 0.1601], ["Mg", "9b", 0.1653, 0.8347, 0.5056], ["Mg", "9b", 0.1715, 0.8285, 0.8509], ["Mg", "18c", 0.0297, 0.3628, 0.3386], ["Sn", "3a", 0, 0, 0.7751]], "relaxed_in": "r²SCAN", "starting_structure": "a calculated one from the Alexandria database"}, "values": {"plasma_frequency_eV": 2.73, "rms_fermi_velocity_1e5_m_per_s": 4.67, "resistivity_times_mean_free_path_1e-16_ohm_m2": 32.9, "lowest_plasma_frequency_eV": 2.67, "highest_plasma_frequency_eV": 2.83, "resistivity_times_mean_free_path_along_best_axis_1e-16_ohm_m2": 30.3, "resistivity_times_mean_free_path_along_worst_axis_1e-16_ohm_m2": 34.3}, "ground_state": {"method": "r²SCAN", "program": "dft", "energy_above_hull_meV_per_atom": 31, "magnetic_order": "none"}, "notes_on_the_results": {"notes": ["The plasma frequency is 2.67 eV in the ab plane and 2.83 along c, with a root mean square of 2.73. On their own k-mesh, these sums have 0.32 states per eV and atom at the Fermi level.", "The resistivity times λ is 34.3 × 10⁻¹⁶ Ω m² in the ab plane and 30.3 along c, with a harmonic mean of 32.9."]}, "run_times": {"this_property": ["r²SCAN single point with band energies, 12 runs (19 atoms, 108 k-points): from 16 s (bands at 26 k-points) to 4.3 min (bands at 1,445 k-points) on 16 vCPUs (AMD EPYC), summing to 19 min.", "BoltzTraP2, band interpolation and Boltzmann transport, 6 runs (19 atoms): from 3 s (7 bands, 26 irreducible k-points) to 52 s (7 bands, 2,891 irreducible k-points) on 4 vCPUs (AMD EPYC), summing to 75 s.", "Together these used 5.1 vCPU-hours."]}}